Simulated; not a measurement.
{"formula": "ScNiAs", "space_group": "F-43m", "property": "electronic permittivity and Born charges", "method": {"name": "HSE06 perturbation theory, with the ions held, on the structure from r²SCAN", "program": "dft", "known_error": "In our tests of HSE06 on 19 crystals without moments, the electronic permittivity was typically 2% from the measured one, and at worst 35% too low."}, "notes": ["The indices and the reflectance, at normal incidence, hold well below the gap and above the vibrations, and the polarisability is by Clausius and Mossotti's relation.", "The structure's stability wasn't tested in HSE06."], "caution": "Some of these results are doubtful; see the notes after them.", "values": {"electronic_permittivity": 14.4, "refractive_index": 3.8, "principal_refractive_indices": [3.795, 3.795, 3.795], "birefringence": 0.0, "reflectance_below_the_gap": 0.34, "electronic_polarisability_Å3_per_formula_unit": 9.48, "electronic_permittivity_tensor": [[14.4, 0, 0], [0, 14.4, 0], [0, 0, 14.4]], "born_charges_e": [{"site": "Sc", "mean": 2.55}, {"site": "Ni", "mean": -2.22}, {"site": "As", "mean": -0.34}]}, "structure": {"cell": {"a": 5.793}, "sites": [["Sc", "4a", 0, 0, 0], ["Ni", "4c", 0.25, 0.25, 0.25], ["As", "4b", 0.5, 0.5, 0.5]], "relaxed_in": "r²SCAN", "starting_structure": "a calculated one from the Open Quantum Materials Database"}, "ground_state": {"method": "r²SCAN", "program": "dft", "energy_above_hull_meV_per_atom": 7, "magnetic_order": "none"}, "notes_on_the_results": {"notes": ["Where the gap without exact exchange is narrow or closed, as it is here, HSE06's electronic permittivity can be far off.", "The remaining notes are on the crystal's structure and ground state.", "The crystal lies 7 meV per atom above another structure of this formula, one built by analogy with a form of ScNiP, in space group Pnma.", "At its size, the gap in r²SCAN is typically 20 to 40% too narrow, by our tests, and can be under half the real one."]}, "run_times": {"this_property": ["HSE06 single point (3 atoms, 6×6×6 k-mesh): 8 s on 16 vCPUs (Intel Xeon).", "HSE06 DFPT permittivity and Born charges with their ground state (3 atoms, 6×6×6 k-mesh, further k-points of its own for the field's response): 26 s on 16 vCPUs (Intel Xeon).", "Together these used 9.1 vCPU-minutes."]}}